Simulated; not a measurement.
{"series": "Crystals of Rh with 2 ligands bound by 2 C, 1 ligand bound by 2 O", "what_changes": "the ligands, or the crystal's form", "about": "These values are gathered from the members' own records, and the series may have further members that aren't given here. A pair of members is compared in the methods that have both. The methods disagree on it if two put it in opposite orders, each by more than any stated margin, and it's otherwise too close to tell if one is within that margin. Signs are counted likewise. A percentage is null where the mean size is within the margin. Agreement between methods doesn't show that they're right.", "quantities": [{"quantity": "the static energy of sublimation, in kJ/mol", "methods_and_checks": ["Plane-wave PAW DFT in VASP 6.6.1, at 520 eV, without spin–orbit coupling. rev-vdW-DF2 relaxed the crystal, with its cell and in its starting symmetry unless a mode at Γ proved clearly unstable, and the free molecule. r²SCAN-D4, r²SCAN+rVV10 and, in all but the dearest crystals, PBE0-D4 are single points on those structures. The compound is taken to stay this crystal and to evaporate whole: melting, other crystal forms, the loss of a ligand and decomposition weren't calculated, so a value doesn't show that it can be sublimed. In a check against measurements, rev-vdW-DF2 met our marks for enthalpies and temperatures, but missed our mark for changes between like compounds. They're mostly halides, carbonyls, cyclopentadienyls and β-diketonates, with no amide or alkoxide. Some vibrations, single points and gases' shapes were redone after its first scores. On 69 measured crystals the enthalpy's mean error was 13% in rev-vdW-DF2, 13% in r²SCAN-D4, 19% in r²SCAN+rVV10 and 11% in PBE0-D4, with biases of +8%, +3%, +17% and +3%. Part of that is the measurements', as two of one compound differ by 13% on average, in the 39 that have several. In rev-vdW-DF2 the change between 92 like pairs was off by 14 kJ/mol (81% of its mean size), with the right sign in 40 of the 53 changes of 10 kJ/mol or more. On 29, the kelvins at which a measured pressure is reached were off by 8%, 12%, 8% and 12%, in that order of methods, and the pressures by a mean 1.0, 1.6, 1.0 and 1.7 powers of ten. For the 16 metal-organics, hypothetical packings included, log10 of the calculated pressure over the measured one averaged +1.2, +1.9, +0.1 and +2.4, and 9 M(acac)3's entropies of sublimation were 12 to 20% too high, which r²SCAN+rVV10's high enthalpies offset. Hypothetical packings were off by 24% in 25 enthalpies and 15% in 6 temperatures, in rev-vdW-DF2. The worst temperature, ZrBr4's, was off by -44%."], "members": [{"member": "Rh(acac)(C2H4)2 (acac is CC(=O)C=C(C)[O-]; C2H4 is C=C) in Pnma, COD 4077541", "rev-vdW-DF2": 102.2, "r²SCAN-D4": 101.5, "r²SCAN+rVV10": 111.6, "PBE0-D4": 97.1}, {"member": "Rh(hfac)(C2H4)2 (hfac is FC(F)(F)C(=O)C=C([O-])C(F)(F)F; C2H4 is C=C) in Pnma, COD 4077542", "note": "Free Rh(hfac)(C2H4)2 has 1 mode under 15 cm⁻¹ in size. Unless it's only a group's turning, such a mode swings too far in the harmonic model, and each may overstate the pressure two to four times.", "rev-vdW-DF2": 91.1, "r²SCAN-D4": 91.5, "r²SCAN+rVV10": 108.2, "PBE0-D4": 82.5}], "agreement": {"margin": 2.0, "all methods": {"on_each_member's_sign": {"agree": 2, "disagree": 0}, "on_each_pair's_order": {"agree": 1, "disagree": 0}}, "r²SCAN-D4 against rev-vdW-DF2": {"on_each_member's_sign": {"agree": 2, "disagree": 0}, "on_each_pair's_order": {"agree": 1, "disagree": 0}, "mean_difference": -0.15, "mean_absolute_difference_as_percent_of_the_mean_size": 0.6, "mean_absolute_difference_in_changes_between_members_as_percent_of_their_mean_size": 9.9}, "r²SCAN+rVV10 against rev-vdW-DF2": {"on_each_member's_sign": {"agree": 2, "disagree": 0}, "on_each_pair's_order": {"agree": 1, "disagree": 0}, "mean_difference": 13.2, "mean_absolute_difference_as_percent_of_the_mean_size": 13.7, "mean_absolute_difference_in_changes_between_members_as_percent_of_their_mean_size": 69.4}, "PBE0-D4 against rev-vdW-DF2": {"on_each_member's_sign": {"agree": 2, "disagree": 0}, "on_each_pair's_order": {"agree": 1, "disagree": 0}, "mean_difference": -6.85, "mean_absolute_difference_as_percent_of_the_mean_size": 7.1, "mean_absolute_difference_in_changes_between_members_as_percent_of_their_mean_size": 31.5}}}, {"quantity": "the temperature at which the crystal's vapour pressure is 133 Pa, in K", "methods_and_checks": ["Plane-wave PAW DFT in VASP 6.6.1, at 520 eV, without spin–orbit coupling. rev-vdW-DF2 relaxed the crystal, with its cell and in its starting symmetry unless a mode at Γ proved clearly unstable, and the free molecule. r²SCAN-D4, r²SCAN+rVV10 and, in all but the dearest crystals, PBE0-D4 are single points on those structures. The compound is taken to stay this crystal and to evaporate whole: melting, other crystal forms, the loss of a ligand and decomposition weren't calculated, so a value doesn't show that it can be sublimed. Every method shares rev-vdW-DF2's harmonic vibrations. The crystal has no thermal expansion or disorder, which overstates the entropy of sublimation and the pressure. The gas is ideal, with one conformer and any mirror image. Above its melting point the real pressure is the liquid's, which is lower. In a check against measurements, rev-vdW-DF2 met our marks for enthalpies and temperatures, but missed our mark for changes between like compounds. They're mostly halides, carbonyls, cyclopentadienyls and β-diketonates, with no amide or alkoxide. Some vibrations, single points and gases' shapes were redone after its first scores. On 69 measured crystals the enthalpy's mean error was 13% in rev-vdW-DF2, 13% in r²SCAN-D4, 19% in r²SCAN+rVV10 and 11% in PBE0-D4, with biases of +8%, +3%, +17% and +3%. Part of that is the measurements', as two of one compound differ by 13% on average, in the 39 that have several. In rev-vdW-DF2 the change between 92 like pairs was off by 14 kJ/mol (81% of its mean size), with the right sign in 40 of the 53 changes of 10 kJ/mol or more. On 29, the kelvins at which a measured pressure is reached were off by 8%, 12%, 8% and 12%, in that order of methods, and the pressures by a mean 1.0, 1.6, 1.0 and 1.7 powers of ten. For the 16 metal-organics, hypothetical packings included, log10 of the calculated pressure over the measured one averaged +1.2, +1.9, +0.1 and +2.4, and 9 M(acac)3's entropies of sublimation were 12 to 20% too high, which r²SCAN+rVV10's high enthalpies offset. Hypothetical packings were off by 24% in 25 enthalpies and 15% in 6 temperatures, in rev-vdW-DF2. The worst temperature, ZrBr4's, was off by -44%."], "members": [{"member": "Rh(acac)(C2H4)2 (acac is CC(=O)C=C(C)[O-]; C2H4 is C=C) in Pnma, COD 4077541", "rev-vdW-DF2": 363.0, "r²SCAN-D4": 360.0, "r²SCAN+rVV10": 399.0, "PBE0-D4": 344.0}, {"member": "Rh(hfac)(C2H4)2 (hfac is FC(F)(F)C(=O)C=C([O-])C(F)(F)F; C2H4 is C=C) in Pnma, COD 4077542", "note": "Free Rh(hfac)(C2H4)2 has 1 mode under 15 cm⁻¹ in size. Unless it's only a group's turning, such a mode swings too far in the harmonic model, and each may overstate the pressure two to four times.", "rev-vdW-DF2": 307.0, "r²SCAN-D4": 309.0, "r²SCAN+rVV10": 369.0, "PBE0-D4": 276.0}], "agreement": {"margin": 5.0, "all methods": {"on_each_member's_sign": {"agree": 2, "disagree": 0}, "on_each_pair's_order": {"agree": 1, "disagree": 0}}, "r²SCAN-D4 against rev-vdW-DF2": {"on_each_member's_sign": {"agree": 2, "disagree": 0}, "on_each_pair's_order": {"agree": 1, "disagree": 0}, "mean_difference": -0.5, "mean_absolute_difference_as_percent_of_the_mean_size": 0.7, "mean_absolute_difference_in_changes_between_members_as_percent_of_their_mean_size": 8.9}, "r²SCAN+rVV10 against rev-vdW-DF2": {"on_each_member's_sign": {"agree": 2, "disagree": 0}, "on_each_pair's_order": {"agree": 1, "disagree": 0}, "mean_difference": 49.0, "mean_absolute_difference_as_percent_of_the_mean_size": 14.6, "mean_absolute_difference_in_changes_between_members_as_percent_of_their_mean_size": 46.4}, "PBE0-D4 against rev-vdW-DF2": {"on_each_member's_sign": {"agree": 2, "disagree": 0}, "on_each_pair's_order": {"agree": 1, "disagree": 0}, "mean_difference": -25.0, "mean_absolute_difference_as_percent_of_the_mean_size": 7.5, "mean_absolute_difference_in_changes_between_members_as_percent_of_their_mean_size": 21.4}}}]}